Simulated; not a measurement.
{"material": "amorphous Si₉₀Zr₁₀ oxynitride with 67% N", "family": "silicate glasses and oxynitrides", "design": {"base": "Si", "second": "Zr", "second_percent": 10, "third": null, "third_percent": 0, "fourth": null, "fourth_percent": 0, "nitrogen": 67}, "nominal_atomic_percent": {"N": 40.18, "O": 19.79, "Si": 36.03, "Zr": 4.0}, "method": "One cell of this glass, which learned potentials quenched from the melt and DFT then relaxed. One cell's values scatter about the glass's. Springs kept the hot anions from pairing. So fast a quench leaves more disorder than a real glass has, and the composition may really crystallise or unmix. VASP then calculated the cells in r²SCAN+rVV10 at one k-point, without spin. A cell counts as relaxed if no force is over 0.15 eV/Å. A learned potential proposes how the ions follow a strain or a field, and directions in which it slides are pinned. That can leave one cell's modulus a fifth too high. The moduli are Voigt's averages, an upper bound. Neighbours are counted within 1.32 times the cation's usual distance to its three nearest anions, and their means are over the cations. The mean bond length averages each kind of bond's median. The formation energy is from the elements' crystals and molecules, whose runs had their own cutoff and k-meshes, with no correction. The electrons' responses are plain r²SCAN's. The spectrum is of independent electrons on a finer mesh, with the empty bands raised by HSE06's shift. Tauc's line is fitted where α is 30,000 to 200,000 per cm, and no gap is given where it ends well below the cells' lowest transitions. The index is at 633 nm, from ε∞ in a finite field, with that spectrum's dispersion.", "check_against_measurements": {"summary": "Against measurements on dense films and bulk glasses of oxides and oxynitrides, this method's mean error, and its root-mean-square error in a change, were: density 1% low and 5% (45 cases); Young's modulus 18% low and 21% (29 cases); index 1% high and 3% (34 cases); dielectric constant κ 3% low and 37% (76 cases); Tauc gap 13% low and 23% (31 cases, and 1 with no value). Over amorphous materials of all sorts, they were 1% high and 2% for 50 bond lengths, and 1% high and 13% for 53 coordination numbers. No formation energy or thermal conductivity was compared.", "properties": {"density": {"bar": "met", "least_change_taken_as_resolved": "12%"}, "Young's modulus": {"bar": "missed, with an error in a change of 21% (23% among films), against a bar of 11% and 64% for predicting no change", "least_change_taken_as_resolved": "26%"}, "refractive index": {"bar": "missed, with an error in a change of 4.1% among films, against a bar of 3.5% and 19% for predicting no change", "least_change_taken_as_resolved": "7%"}, "dielectric constant κ": {"bar": "missed, with an error in a change of 37% (45% among films), against a bar of 15% and 90% for predicting no change", "least_change_taken_as_resolved": "45%"}, "Tauc gap": {"bar": "missed, with an error in a change of 23%, against a bar of 9% and 39% for predicting no change", "least_change_taken_as_resolved": "26%"}, "mean bond length": {"bar": "missed, with an error in a change of 2.7% among films, against a bar of 2% and 22% for predicting no change", "least_change_taken_as_resolved": "4%"}, "mean coordination number": {"bar": "missed, with an error in a change of 13% (15% among films), against a bar of 10% and 69% for predicting no change", "least_change_taken_as_resolved": "17%"}}}, "atoms_in_the_cell": {"N": 40, "O": 20, "Si": 36, "Zr": 4}, "density_g_per_cm3": 2.996, "youngs_modulus_gpa": 150.048, "mean_coordination": 4.175, "mean_bond_length_angstrom": 1.775, "formation_energy_ev_per_atom": -1.667, "static_dielectric_constant": 7.927, "refractive_index": 1.903, "bulk_modulus_gpa": 107.72, "shear_modulus_gpa": 59.175, "electronic_dielectric_constant": 3.511, "hse06_gap_between_levels_at_gamma_ev": 4.032, "failures": [], "structure_from_the_learned_potential": {"cubic_cell_side_angstrom": 10.789, "positions_angstrom": {"N": [[5.749, 2.64, 9.633], [8.419, 8.649, 9.259], [6.555, 4.998, 8.531], [0.277, 7.391, 9.803], [7.119, 10.125, 5.24], [7.642, 6.702, 2.514], [0.458, 7.637, 7.135], [8.774, 3.863, 9.618], [1.666, 1.22, 4.134], [6.96, 1.686, 2.505], [9.046, 3.803, 1.61], [6.834, 4.906, 0.581], [3.678, 9.181, 0.721], [9.628, 10.235, 0.366], [10.279, 9.91, 5.116], [9.235, 6.053, 8.005], [4.492, 0.17, 5.076], [1.664, 0.216, 0.728], [4.175, 0.876, 8.807], [10.776, 2.27, 0.051], [4.31, 2.612, 3.754], [8.372, 3.569, 6.83], [3.776, 4.062, 8.055], [10.292, 5.294, 5.562], [1.932, 9.592, 5.535], [6.823, 10.501, 9.623], [6.446, 1.335, 7.33], [6.701, 1.976, 4.975], [4.034, 8.37, 3.994], [0.814, 3.624, 2.822], [2.085, 6.704, 2.63], [3.142, 4.368, 1.81], [0.513, 5.143, 0.974], [10.319, 7.518, 2.002], [2.898, 6.957, 8.393], [9.006, 6.407, 0.018], [10.085, 1.408, 2.433], [4.906, 6.769, 1.967], [1.404, 9.506, 2.895], [5.86, 4.36, 3.012]], "O": [[3.728, 0.248, 2.646], [0.393, 7.543, 4.472], [9.177, 0.976, 8.92], [1.109, 5.075, 7.678], [3.116, 2.717, 10.392], [5.545, 8.182, 8.5], [4.862, 6.286, 6.812], [8.188, 1.735, 0.285], [3.73, 5.464, 4.126], [6.314, 7.942, 0.009], [5.75, 3.902, 6.246], [4.086, 8.856, 6.731], [4.599, 4.918, 10.415], [8.35, 9.638, 3.105], [8.359, 4.472, 4.24], [8.599, 7.843, 5.091], [10.165, 2.573, 4.944], [1.825, 9.426, 8.73], [2.162, 5.022, 10.022], [6.189, 9.264, 1.881]], "Si": [[4.083, 2.593, 9.08], [6.044, 4.289, 10.035], [3.734, 6.916, 3.294], [6.899, 2.77, 6.448], [3.631, 9.332, 5.265], [0.314, 2.239, 3.65], [0.543, 8.608, 5.765], [5.224, 4.84, 7.415], [10.764, 0.653, 0.901], [8.237, 4.651, 8.174], [9.296, 2.259, 9.956], [6.107, 0.552, 5.849], [1.412, 7.876, 8.584], [5.938, 1.04, 8.947], [8.466, 4.772, 0.314], [6.12, 2.757, 3.571], [6.334, 5.705, 2.05], [4.164, 4.203, 3.181], [2.629, 10.09, 1.833], [6.69, 8.791, 9.417], [9.34, 3.915, 5.414], [3.455, 1.194, 3.996], [9.379, 7.196, 9.278], [1.649, 5.069, 2.257], [4.32, 7.566, 7.626], [2.517, 5.238, 8.464], [8.655, 10.41, 9.782], [8.468, 2.133, 1.848], [10.68, 5.972, 7.023], [10.71, 3.543, 1.304], [1.009, 10.426, 4.352], [8.619, 9.438, 4.746], [0.905, 7.885, 2.936], [5.091, 8.263, 1.147], [10.66, 6.629, 0.533], [3.237, 4.253, 0.154]], "Zr": [[6.361, 10.59, 3.295], [9.201, 6.337, 3.951], [2.909, 10.466, 9.951], [8.275, 8.298, 1.449]]}}, "structure_relaxed_by_dft": {"cubic_cell_side_angstrom": 10.774, "positions_angstrom": {"N": [[5.733, 2.633, 9.648], [8.413, 8.65, 9.213], [6.54, 4.974, 8.51], [0.278, 7.391, 9.791], [7.087, 10.09, 5.261], [7.639, 6.708, 2.509], [0.45, 7.628, 7.129], [8.759, 3.854, 9.6], [1.665, 1.222, 4.129], [6.957, 1.681, 2.499], [9.029, 3.785, 1.595], [6.827, 4.916, 0.572], [3.679, 9.169, 0.716], [9.602, 10.201, 0.379], [10.258, 9.896, 5.111], [9.22, 6.048, 7.988], [4.485, 0.172, 5.068], [1.655, 0.196, 0.719], [4.177, 0.88, 8.781], [10.77, 2.258, 0.049], [4.312, 2.61, 3.747], [8.364, 3.566, 6.819], [3.774, 4.056, 8.038], [10.274, 5.284, 5.542], [1.93, 9.58, 5.528], [6.817, 10.489, 9.617], [6.447, 1.341, 7.33], [6.683, 1.967, 4.97], [4.038, 8.368, 3.986], [0.799, 3.629, 2.831], [2.086, 6.7, 2.634], [3.133, 4.361, 1.814], [0.512, 5.142, 0.98], [10.297, 7.489, 2.023], [2.889, 6.946, 8.375], [8.997, 6.407, 0.012], [10.073, 1.403, 2.429], [4.905, 6.759, 1.968], [1.399, 9.49, 2.891], [5.857, 4.359, 3.001]], "O": [[3.722, 0.247, 2.641], [0.391, 7.523, 4.479], [9.191, 0.959, 8.897], [1.102, 5.06, 7.658], [3.1, 2.704, 10.376], [5.521, 8.165, 8.518], [4.861, 6.288, 6.793], [8.188, 1.711, 0.266], [3.723, 5.455, 4.129], [6.337, 7.937, 0.021], [5.75, 3.908, 6.216], [4.095, 8.85, 6.724], [4.581, 4.908, 10.407], [8.309, 9.641, 3.119], [8.34, 4.448, 4.219], [8.591, 7.826, 5.087], [10.145, 2.558, 4.941], [1.83, 9.421, 8.711], [2.146, 5.009, 10.001], [6.181, 9.247, 1.887]], "Si": [[4.074, 2.589, 9.067], [6.028, 4.286, 10.024], [3.732, 6.908, 3.291], [6.894, 2.767, 6.435], [3.629, 9.328, 5.264], [0.31, 2.235, 3.647], [0.535, 8.601, 5.762], [5.214, 4.835, 7.391], [10.751, 0.642, 0.9], [8.222, 4.647, 8.157], [9.297, 2.255, 9.928], [6.089, 0.551, 5.854], [1.408, 7.87, 8.574], [5.935, 1.049, 8.943], [8.457, 4.77, 0.31], [6.128, 2.762, 3.561], [6.335, 5.705, 2.045], [4.164, 4.2, 3.178], [2.625, 10.065, 1.828], [6.688, 8.782, 9.402], [9.324, 3.904, 5.401], [3.449, 1.2, 3.99], [9.371, 7.193, 9.256], [1.642, 5.063, 2.265], [4.312, 7.558, 7.619], [2.509, 5.226, 8.443], [8.645, 10.395, 9.766], [8.454, 2.121, 1.833], [10.662, 5.961, 7.001], [10.698, 3.536, 1.299], [1.003, 10.414, 4.345], [8.589, 9.426, 4.763], [0.9, 7.87, 2.943], [5.086, 8.248, 1.147], [10.644, 6.628, 0.54], [3.217, 4.245, 0.159]], "Zr": [[6.33, 10.574, 3.298], [9.186, 6.323, 3.935], [2.912, 10.464, 9.936], [8.26, 8.314, 1.442]]}}, "run_times": ["melt and quench on the learned potential PET-MAD-S 1.6 (with VASP's single points, to correct its pressure), 6 runs (100 to 102 atoms): 6,198 to 8,900 s each on 4 vCPUs (AMD EPYC).", "r²SCAN+rVV10 relaxation in VASP, 6 runs (100 to 102 atoms): 254 to 564 s each on 16 vCPUs (AMD EPYC).", "r²SCAN response to a field in VASP, 4 runs (100 atoms): 1,291 to 2,004 s each on 16 vCPUs (AMD EPYC).", "r²SCAN+rVV10 force constants in VASP, 4 runs (100 atoms): 477 to 931 s each on 16 vCPUs (AMD EPYC).", "r²SCAN+rVV10 elastic constants in VASP, 6 runs (100 to 102 atoms): 573 to 1,103 s each on 16 vCPUs (AMD EPYC, Intel Xeon).", "HSE06 levels in VASP, 4 runs (100 atoms): 105 to 241 s each on 16 vCPUs (AMD EPYC, Intel Xeon).", "r²SCAN optical spectrum in VASP, 4 runs (100 atoms): 412 to 751 s each on 16 vCPUs (AMD EPYC, Intel Xeon)."]}